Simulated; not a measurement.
{"formula": "Ag2TeSe3", "space_group": "Cc", "property": "dielectric response", "method": {"name": "r²SCAN perturbation theory for the field, and r²SCAN+rVV10 finite displacements for the vibrations, at 0 K", "program": "dft", "known_error": "In our tests against measurements, in r²SCAN, electronic permittivities were typically 5% off (81 crystals)."}, "notes": ["HSE06, or a U, can also open a gap in a crystal that is really a metal, and an insulator's response then doesn't apply to it.", "The remaining notes are on the crystal's structure and ground state.", "The ground state's two gaps alone don't show whether spin–orbit coupling has inverted the bands.", "r²SCAN+rVV10 puts Cu's and Ag's filled d levels too high, so such a compound's gap is typically 0.6 to 1.1 eV too narrow, and can close."], "caution": "The crystal's structure or ground state is in some doubt; see the notes after the results.", "values": {"static_permittivity": null, "electronic_permittivity": null, "ionic_permittivity": null, "refractive_index": null, "principal_refractive_indices": null, "birefringence": null, "reflectance_below_the_gap": null, "electronic_polarisability_Å3_per_formula_unit": null, "static_permittivity_tensor": null, "electronic_permittivity_tensor": null, "born_charges_e": null, "infrared_active_frequencies_cm-1": null, "permittivity_that_each_adds": null, "other_optical_frequencies_cm-1": null, "highest_polar_longitudinal_frequency_cm-1": null}, "structure": {"cell": {"a": 6.919, "b": 12.022, "c": 7.983, "beta": 124.62}, "sites": [["Ag", "4a", 0, 0.003, 0], ["Ag", "4a", -0.0092, 0.3349, 0.5084], ["Te", "4a", 0.0079, 0.33, 0.014], ["Se", "4a", 0.4813, 0.3443, 0.2291], ["Se", "4a", 0.4883, -0.0056, 0.2264], ["Se", "4a", 0.4897, 0.3229, 0.7483]], "relaxed_in": "r²SCAN+rVV10", "starting_structure": "a calculated one from the Alexandria database"}, "ground_state": {"method": "r²SCAN+rVV10", "program": "dft", "energy_above_hull_meV_per_atom": 4, "magnetic_order": "none"}, "notes_on_the_results": {"notes": ["No permittivity is given. In r²SCAN+rVV10 the crystal has no gap, so it screens a steady field completely.", "The crystal has no gap in r²SCAN+rVV10, and a separate run found one of 0.18 eV in HSE06. Band gap in HSE06, with spin–orbit coupling: 0.06 eV, against 0.18 eV without it.", "The remaining notes are on the crystal's structure and ground state.", "The crystal's relaxation moved far from the starting structure."]}}